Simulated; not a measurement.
{"formula": "CsNaIn2I8", "space_group": "P-3", "property": "electric field gradients and quadrupole couplings", "method": {"name": "r²SCAN+rVV10", "program": "dft", "known_error": "In our tests on 74 crystals, 83 quadrupole couplings of various elements lay typically 10% from the measured ones, and within 25% four times in five, though small ones can be far off."}, "notes": ["The gradients are for atoms at rest. Vzz is the tensor's principal value of largest size. A coupling is the size of eQVzz/h, for the isotope's tabulated quadrupole moment Q (Stone, IAEA, INDC(NDS)-0833, 2021). A site's number counts its element's sites in the structure's order.", "Spin–orbit coupling is left out, which can move the gradients at and beside In and I. In our tests it moved some heavy elements' by next to nothing, and Bi's in Bi₂Se₃ by over half.", "The remaining notes are on the crystal's structure and ground state.", "The gap of a halide in r²SCAN+rVV10 is typically 25 to 35% too narrow, by our tests.", "With spin–orbit coupling a gap in r²SCAN+rVV10 is usually too narrow, so it needn't be nearer the real one than the gap without."], "values": {"sites": {"Cs": {"Vzz_1e21_V_per_m2": 0.23, "asymmetry": 0.0, "isotope": "133Cs", "quadrupole_coupling_size_MHz": 0.019, "highest_NQR_line_MHz": 0.004}, "Na": {"Vzz_1e21_V_per_m2": -0.079, "asymmetry": 0.0, "isotope": "23Na", "quadrupole_coupling_size_MHz": 0.2, "highest_NQR_line_MHz": 0.1}, "In": {"Vzz_1e21_V_per_m2": -0.5, "asymmetry": 0.0, "isotope": "115In", "quadrupole_coupling_size_MHz": 9.37, "highest_NQR_line_MHz": 1.56}, "I1": {"Vzz_1e21_V_per_m2": 54.5, "asymmetry": 0.0, "Vzz_axis": "along c (towards a neighbouring In)", "isotope": "127I", "quadrupole_coupling_size_MHz": 906, "highest_NQR_line_MHz": 272}, "I2": {"Vzz_1e21_V_per_m2": 53.8, "asymmetry": 0.04, "Vzz_axis": "towards a neighbouring In", "isotope": "127I", "quadrupole_coupling_size_MHz": 896, "highest_NQR_line_MHz": 269}}}, "structure": {"cell": {"a": 7.487, "c": 10.74}, "sites": [["Cs", "1a", 0, 0, 0], ["Na", "1b", 0, 0, 0.5], ["In", "2d", "1/3", "2/3", 0.2494], ["I", "2d", "1/3", "2/3", -0.0045], ["I", "6g", 0.0219, 0.3451, 0.676]], "relaxed_in": "r²SCAN+rVV10", "starting_structure": "a calculated one from the Alexandria database"}, "ground_state": {"method": "r²SCAN+rVV10", "program": "dft", "energy_above_hull_meV_per_atom": 2, "magnetic_order": "none"}, "notes_on_the_results": {"notes": ["By Löwdin's projections, I1's p orbital along the axis of Vzz holds 1.50 electrons, and the two across it 1.88 each on average; I2's p orbital along the axis of Vzz holds 1.52 electrons, and the two across it 1.90 each on average. These counts move charge from anions to cations, so they compare only between sites with like neighbours, and to about 0.03 electron. In our tests such counts followed large changes of a gradient, but not always those of about 10%."]}, "run_times": {"this_property": ["r²SCAN+rVV10 single point with electric field gradients (12 atoms, 81 k-points): 12 s on 16 vCPUs (Intel Xeon).", "r²SCAN+rVV10 single point (12 atoms, 81 k-points): 16 s on 16 vCPUs (Intel Xeon).", "Together these used 7.5 vCPU-minutes."]}}